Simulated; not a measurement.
{"formula": "Sc(TeO3)F", "space_group": "Pnna", "property": "electronic permittivity and Born charges", "method": {"name": "HSE06 perturbation theory, with the ions held, on the structure from r²SCAN", "program": "dft", "known_error": "In our tests of HSE06 on 19 crystals without moments, the electronic permittivity was typically 2% from the measured one, and at worst 35% too low."}, "notes": ["The indices and the reflectance, at normal incidence, hold well below the gap and above the vibrations, and the polarisability is by Clausius and Mossotti's relation. A single permittivity is a mean over directions, and the single index and the reflectance follow from the mean electronic permittivity. The principal indices are listed lowest first, and the birefringence is their spread.", "Tensors have x along a and y in the plane of a and b, and a Born tensor is that of the atom at its site's listed position, with a row for each direction of the field. An element's sites are numbered in the structure's order.", "The structure's stability wasn't tested in HSE06.", "The values leave out spin–orbit coupling.", "The remaining notes are on the crystal's structure and ground state.", "The gap in r²SCAN is typically 20 to 30% too narrow, by our tests."], "values": {"electronic_permittivity": 3.43, "refractive_index": 1.85, "principal_refractive_indices": [1.825, 1.857, 1.876], "birefringence": 0.051, "reflectance_below_the_gap": 0.089, "electronic_polarisability_Å3_per_formula_unit": 9.49, "electronic_permittivity_tensor": [[3.33, 0, 0], [0, 3.52, 0], [0, 0, 3.45]], "born_charges_e": [{"site": "Sc1", "mean": 4.02, "tensor": [[3.74, 0.15, 0], [0.18, 3.93, 0], [0, 0, 4.4]]}, {"site": "Sc2", "mean": 4.3, "tensor": [[3.54, 0, 0], [0, 5.72, -0.59], [0, -0.35, 3.63]]}, {"site": "Te", "mean": 3.7, "tensor": [[3.82, 0.09, 0.65], [-0.3, 3.46, 0.46], [0.73, 0.58, 3.81]]}, {"site": "O1", "mean": -2.2, "tensor": [[-2.02, -0.36, -0.61], [-0.97, -3.18, 0.48], [-0.35, 0.49, -1.4]]}, {"site": "O2", "mean": -2.21, "tensor": [[-2.15, -0.64, 0], [-0.7, -2.06, -0.68], [-0.38, -1.28, -2.4]]}, {"site": "O3", "mean": -2.04, "tensor": [[-1.77, 0.41, -0.16], [0.25, -1.85, 0.95], [0.1, 1.12, -2.5]]}, {"site": "F", "mean": -1.41, "tensor": [[-1.53, -0.07, 0.84], [0.01, -1.19, 0.07], [0.8, 0.13, -1.52]]}]}, "structure": {"cell": {"a": 5.796, "b": 22.125, "c": 5.538}, "sites": [["Sc", "4c", 0.25, 0, 0.1776], ["Sc", "4d", 0.072, 0.25, 0.25], ["Te", "8e", 0.2067, 0.6076, 0.8046], ["O", "8e", 0.0455, 0.1606, 0.3508], ["O", "8e", 0.0561, 0.5505, 0.5948], ["O", "8e", 0.1367, 0.5608, 0.0749], ["F", "8e", 0.1849, 0.7315, 0.5019]], "relaxed_in": "r²SCAN", "starting_structure": "a measured one from the Crystallography Open Database"}, "ground_state": {"method": "r²SCAN", "program": "dft", "energy_above_hull_meV_per_atom": 0, "magnetic_order": "none"}, "run_times": {"this_property": ["HSE06 single point (48 atoms, 9 k-points): 37 s on 16 vCPUs (AMD EPYC).", "HSE06 DFPT permittivity and Born charges with their ground state (48 atoms, 9 k-points, further k-points of its own for the field's response): 2.4 min on 32 vCPUs (AMD EPYC).", "Together these used 88 vCPU-minutes."]}}